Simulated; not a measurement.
{"formula": "SrNi3Ge2", "space_group": "P6_3/mmc", "property": "electric field gradients and quadrupole couplings", "method": {"name": "r²SCAN", "program": "dft", "known_error": "In our tests on 74 crystals, 83 quadrupole couplings of various elements lay typically 10% from the measured ones, and within 25% four times in five, though small ones can be far off."}, "notes": ["The gradients are for atoms at rest. Vzz is the tensor's principal value of largest size. A coupling is the size of eQVzz/h, for the isotope's tabulated quadrupole moment Q (Stone, IAEA, INDC(NDS)-0833, 2021). A site's number counts its element's sites in the structure's order."], "caution": "Some of these results are doubtful; see the notes after them.", "structure": {"cell": {"a": 4.017, "c": 14.233}, "sites": [["Sr", "2b", 0, 0, 0.25], ["Ni", "2a", 0, 0, 0], ["Ni", "4f", "1/3", "2/3", 0.0709], ["Ge", "4f", "1/3", "2/3", 0.595]], "relaxed_in": "r²SCAN", "starting_structure": "a calculated one from the Materials Project"}, "values": {"sites": {"Sr": {"Vzz_1e21_V_per_m2": -3.91, "asymmetry": 0.0, "isotope": "87Sr", "quadrupole_coupling_size_MHz": 28.8, "highest_NQR_line_MHz": 4.8}, "Ni1": {"Vzz_1e21_V_per_m2": null}, "Ni2": {"Vzz_1e21_V_per_m2": null}, "Ge": {"Vzz_1e21_V_per_m2": 1.73, "asymmetry": 0.0, "Vzz_axis": "along c (towards a neighbouring Ni)", "isotope": "73Ge", "quadrupole_coupling_size_MHz": 8.21, "highest_NQR_line_MHz": 1.37}}}, "ground_state": {"method": "r²SCAN", "program": "dft", "energy_above_hull_meV_per_atom": 4, "magnetic_order": "none"}, "notes_on_the_results": {"notes": ["In 10²¹ V/m², Vzz comes out as +0.76 (asymmetry 0.00) at Ni1 and +0.9 (asymmetry 0.00) at Ni2. That isn't given as a value, since it changes much with the k-points.", "At Ge, a coarser mesh of k-points changes the gradient by 9%.", "By Löwdin's projections, Ge's p orbital along the axis of Vzz holds 1.07 electrons, and the two across it 1.08 each on average. These counts move charge from anions to cations, so they compare only between sites with like neighbours, and to about 0.03 electron. In our tests an imbalance of under 0.2 electron followed the gradient poorly.", "At Sr, a coarser mesh of k-points may change the gradient by up to a quarter, or by 0.04 × 10²¹ V/m² where it is small."]}, "run_times": {"this_property": ["r²SCAN single point with electric field gradients (12 atoms, 1,280 k-points): 10 s on 16 vCPUs (AMD EPYC).", "r²SCAN single point with electric field gradients (12 atoms, 576 k-points): 24 s on 4 vCPUs (AMD EPYC).", "r²SCAN single point (12 atoms, 576 k-points): 27 s on 4 vCPUs (AMD EPYC).", "Together these used 6.1 vCPU-minutes."]}}